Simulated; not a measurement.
{"formula": "Mn2VF6", "space_group": "P4_2/mnm", "property": "band gap", "method": {"name": "HSE06, without phonons or spin–orbit coupling", "program": "dft", "known_error": "In our tests on 44 magnetic insulators of 3d metals, HSE06 missed the measured gap, mostly an edge of absorption, by 0.7 eV on average, and was usually too wide."}, "notes": ["Excitations within a partly filled d shell can absorb light far below this gap.", "The remaining notes are on the crystal's structure and ground state.", "r²SCAN+U can choose the wrong magnetic order, or give one to a crystal that really has none."], "values": {"band_gap_eV": 3.04, "gap_type": "direct", "valence_top_at": "Γ", "conduction_bottom_at": "Γ", "least_direct_gap_eV": 3.04, "sizes_of_the_largest_moments_within_atomic_spheres_μB": {"Mn": 4.27, "V": 2.29}}, "structure": {"cell": {"a": 4.859, "c": 9.897}, "sites": [["Mn", "4e", 0, 0, 0.3339], ["V", "2a", 0, 0, 0], ["F", "4f", 0.3031, 0.3031, 0], ["F", "8j", 0.3069, 0.3069, 0.3355]], "relaxed_in": "r²SCAN+U (U = 1.7 eV on Mn and 1 eV on V)", "starting_structure": "a calculated one from the Alexandria database"}, "ground_state": {"method": "r²SCAN+U", "program": "dft", "energy_above_hull_meV_per_atom": 2, "band_gap_eV": 2.01, "magnetic_order": "antiferromagnetic"}, "run_times": {"this_property": ["HSE06 single point (18 atoms, 75 k-points, spin-polarised): 1.8 min on 16 vCPUs (Intel Xeon)."]}}